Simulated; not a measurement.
{"formula": "LiSr4Mo3O12", "space_group": "Im-3m", "property": "refractive index and optical absorption", "method": {"name": "r²SCAN+U by independent particles, moved to HSE06's gap, without excitons, local fields, phonons or spin–orbit coupling", "program": "dft", "known_error": "We have no test on magnets, and in our tests on 54 other crystals with direct gaps over 1.2 eV, it missed the refractive index measured below the gap by 3% on average."}, "notes": ["In a magnet one shift for all transitions is crude, and those within an ion's own shell, which colour many such crystals, are missing.", "The onsets share the error of HSE06's gap. In our one test on a magnet of a 4d or 5d metal HSE06's gap was about 2 eV wider than the measured one, and in 44 magnetic insulators of 3d metals it missed by 0.7 eV on average.", "The remaining notes are on the crystal's structure and ground state.", "The gap in r²SCAN+U may be too narrow, but a U on Mo or W can also open a gap in a crystal that is really a metal.", "r²SCAN+U can choose the wrong magnetic order, or give one to a crystal that really has none.", "A U can give moments to a compound with one d electron that really has none, as it does the metal SrVO₃, and VO₂, whose ions really pair."], "caution": "Some of these results are doubtful; see the notes after them.", "structure": {"cell": {"a": 7.969}, "sites": [["Li", "2a", 0, 0, 0], ["Sr", "8c", 0.25, 0.25, 0.25], ["Mo", "6b", 0, 0.5, 0.5], ["O", "12d", 0.25, 0, 0.5], ["O", "12e", 0.2651, 0, 0]], "relaxed_in": "r²SCAN+U (U = 2.7 eV on Mo)", "starting_structure": "a calculated one from the Alexandria database"}, "values": {"refractive_index_at_long_wavelengths": 2.37, "electronic_permittivity": 5.64, "refractive_index_at_589_nm": 2.88, "abbe_number": null, "onset_of_direct_absorption_at_1_per_μm_eV": 2.29, "onset_above_band_gap_eV": 0.74, "onset_of_direct_absorption_at_10_per_μm_eV": 2.34, "direct_absorption_at_589_nm_per_μm": 0, "efficiency_of_an_ideal_solar_cell_0.5_μm_thick_by_direct_absorption_percent": 8.6}, "ground_state": {"method": "r²SCAN+U", "program": "dft", "energy_above_hull_meV_per_atom": 11, "magnetic_order": "ferromagnetic"}, "notes_on_the_results": {"notes": ["Every transition is moved up by 0.45 eV, which makes the least direct gap 2.18 eV, as in HSE06. The band gap in HSE06 is 1.56 eV, and without phonons nothing is absorbed between the two. The calculated cell is nearly 4 copies of a smaller one, whose bands it folds together, so the least direct gap here may be an indirect gap of that smaller cell.", "The transition across r²SCAN+U's least direct gap, at N in this cell's folded zone, is forbidden or nearly so: its Kane energy 2|p|²/m is under 0.01 eV. The first transition at that point whose mean Kane energy is 1 eV or more lies 0.20 eV higher.", "Up to 9 eV, the mean ε₂, smoothed by 0.1 eV, has peaks of 8.6 at 2.5 eV, 6.6 at 5.0 eV and 5.9 at 5.5 eV.", "The index doesn't rise from 656 nm to 486, where it is 2.67 and 2.63, so it has no Abbe number.", "Sunlight (AM1.5G) offers 27.0 mA/cm² above the band gap of 1.56 eV, of which a film 500 nm thick on a mirror, with no reflection at its front, absorbs 7.6 by direct transitions. With only the radiative loss of a perfect absorber with that gap, a film's efficiency would be 8.6%.", "HSE06 can hold up moments and open a false gap in a compound of a 4d or 5d metal that is really a metal, as many ruthenates and molybdates are."]}, "run_times": {"this_property": ["HSE06 single point with band energies, 2 runs (20 atoms, 3×3×3 k-mesh, bands at 3 k-points, spin-polarised): 37 to 38 s each on 16 vCPUs (Intel Xeon).", "PBEsol+U single point, 2 runs (20 atoms, 3×3×3 k-mesh, spin-polarised): 4 s each on 4 vCPUs (AMD EPYC).", "PBEsol+U search for the lowest filling of the orbitals (20 atoms, 3×3×3 k-mesh, spin-polarised, light settings): 95 s on 4 vCPUs (Intel Xeon).", "r²SCAN+U single point with independent-particle optics (20 atoms, 256 k-points, 172 bands, k·p interpolation between the k-points, spin-polarised): 2.1 min on 4 vCPUs (Intel Xeon).", "r²SCAN+U single point with independent-particle optics (20 atoms, 256 k-points, 1 k-point for the optics, 63 empty bands, spin-polarised): 14 s on 16 vCPUs (AMD EPYC).", "Together these used 39 vCPU-minutes."]}}